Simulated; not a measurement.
{"formula": "GdCl2", "space_group": "R3m", "property": "refractive index and optical absorption", "method": {"name": "r²SCAN+rVV10 by independent particles, moved to HSE06's gap, without excitons, local fields, phonons or spin–orbit coupling", "program": "dft", "known_error": "We have no test on magnets, and in our tests on 54 other crystals with direct gaps over 1.2 eV, it missed the refractive index measured below the gap by 3% on average."}, "notes": ["In a magnet one shift for all transitions is crude, and those within an ion's own shell, which colour many such crystals, are missing. Local fields would lower the index and the absorption most for light polarised perpendicular to its layers. In our tests on four layered semiconductors, that index less the one within the layers was 0.2 to 0.6 too high, so a large birefringence may be half the real one, and a small one many times too small or of the wrong sign. r²SCAN+rVV10 misplaces the f levels of Gd, so the transitions from or to them are unreliable.", "The onsets share the error of HSE06's gap. In our tests on 150 semiconductors to which it gave 1 to 4 eV, HSE06 missed the measured gap by 0.3 eV on average, and was up to about 1 eV too narrow in ionic ones.", "Coordinates of k are in the reciprocal axes of the conventional cell.", "The remaining notes are on the crystal's structure and ground state.", "r²SCAN+rVV10 can choose the wrong magnetic order, or give one to a crystal that really has none."], "caution": "The crystal's structure or ground state is in some doubt; see the notes after the results.", "structure": {"cell": {"a": 3.731, "c": 19.39}, "sites": [["Gd", "3a", 0, 0, 0], ["Cl", "3a", 0, 0, 0.2432], ["Cl", "3a", 0, 0, 0.4234]], "relaxed_in": "r²SCAN+rVV10", "starting_structure": "a calculated one from the Alexandria database"}, "values": {"refractive_index_at_long_wavelengths": 2.29, "electronic_permittivity": 5.24, "refractive_index_at_589_nm": 2.76, "refractive_index_at_589_nm_by_polarisation": {"across c": 3.07, "along c": 2.03}, "birefringence_at_long_wavelengths": 0.489, "birefringence_at_589_nm": 1.037, "abbe_number": null, "onset_of_direct_absorption_at_1_per_μm_eV": 1.75, "onset_above_band_gap_eV": 0.5, "onset_of_direct_absorption_at_10_per_μm_eV": 2.19, "direct_absorption_at_589_nm_per_μm": 6.6, "efficiency_of_an_ideal_solar_cell_0.5_μm_thick_by_direct_absorption_percent": 18.0}, "ground_state": {"method": "r²SCAN+rVV10", "program": "dft", "energy_above_hull_meV_per_atom": 0, "magnetic_order": "ferromagnetic", "kind_of_order_is_decided_in_this_method": false}, "notes_on_the_results": {"notes": ["Every transition is moved up by 0.30 eV, which makes the least direct gap 1.74 eV, as in HSE06. The band gap in HSE06 is 1.25 eV, and without a phonon or the flip of a spin nothing is absorbed between the two.", "The transition across r²SCAN+rVV10's least direct gap, at the zone-boundary point k = (0, 0, 1.5), is allowed: its Kane energy 2|p|²/m is 2.84 eV, as a mean over polarisations (4.3 across c and 0.00 along c). That is summed over the 2 transitions within about 0.03 eV of the lowest.", "Some polarisation reaches 1 per μm at 1.74 eV, and at 2.23 eV all of them do, a spread of 0.49 eV. By axis, it is first reached at 1.74 eV across c and 2.23 eV along c.", "Up to 9 eV, the mean ε₂, smoothed by 0.1 eV, has peaks of 7.5 at 3.2 eV and 6.8 at 8.7 eV.", "Light of 589 nm lies above the direct gap, so the index there is the real part of a complex one, which we haven't tested and which can change fast with the wavelength. The mean index doesn't rise from 656 nm to 486, where it is 2.69 and 2.50, so it has no Abbe number.", "Sunlight (AM1.5G) offers 37.5 mA/cm² above the band gap of 1.25 eV, of which a film 500 nm thick on a mirror, with no reflection at its front, absorbs 20.8 by direct transitions. With only the radiative loss of a perfect absorber with that gap, a film's efficiency would be 18.0%.", "The remaining notes are on the crystal's structure and ground state.", "The magnetic order is undecided, since the lowest states are too close to rank with confidence.", "The gap depends on the order: in r²SCAN+rVV10 and on the same k-points, another state, with opposed spins and no net moment, has a gap that is 0.27 eV wider.", "At its size, the gap in r²SCAN+rVV10 is typically 20 to 40% too narrow, by our tests, and can be under half the real one."]}, "run_times": {"this_property": ["HSE06 single point with band energies (3 atoms, 108 k-points, bands at 2 k-points, spin-polarised): 13 s on 16 vCPUs (AMD EPYC).", "r²SCAN+rVV10 single point with independent-particle optics (3 atoms, 512 k-points, 47 bands, k·p interpolation between the k-points, spin-polarised): 38 s on 4 vCPUs (Intel Xeon).", "r²SCAN+rVV10 single point with independent-particle optics (3 atoms, 512 k-points, 1 k-point for the optics, 18 empty bands, spin-polarised): 37 s on 4 vCPUs (AMD EPYC).", "Together these used 8.5 vCPU-minutes."]}}